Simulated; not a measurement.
{"formula": "Zn3Sn2O7", "space_group": "Cmc2_1", "property": "piezoelectric response", "method": {"name": "r²SCAN, from the Berry phases and stresses of strained cells, the Born charges and the vibrations at Γ, at 0 K", "program": "dft", "known_error": "In our tests of r²SCAN on three crystals like wurtzite, d₃₃ was 2 to 20% from the measured one, and a soft crystal's coefficients, or those whose electrons' and atoms' parts largely cancel, can be much further off."}, "notes": ["The coefficients are the independent ones of one domain, in Voigt's notation, with x along a and y in the plane of a and b. e is for a held strain, and d for a free crystal. Both change sign in the inverted crystal.", "The values leave out spin–orbit coupling.", "The remaining notes are on the crystal's structure and ground state.", "The gap of an oxide of Zn, Cd, In or tetravalent Sn in r²SCAN is often half the real one."], "caution": "Some of these results are doubtful; see the notes after them.", "values": {"largest_longitudinal_e_C_per_m2": null, "largest_longitudinal_d_pC_per_N": null, "largest_shear_d_pC_per_N": null, "size_of_hydrostatic_d_pC_per_N": null, "largest_longitudinal_g_mV_m_per_N": null, "largest_thickness_coupling_k2_percent": null, "largest_shear_thickness_coupling_k2_percent": null, "largest_clamped_film_e31f_C_per_m2": null, "largest_harvesting_figure_GPa": null, "e_C_per_m2": null, "d_pC_per_N": null}, "structure": {"cell": {"a": 18.785, "b": 5.327, "c": 5.312}, "sites": [["Zn", "4a", 0, 0.2465, 0], ["Zn", "8b", 0.2045, 0.2764, 0.0667], ["Sn", "8b", 0.1038, 0.2473, 0.5294], ["O", "4a", 0, 0.1204, 0.6242], ["O", "8b", 0.0745, 0.4185, 0.2014], ["O", "8b", 0.1358, 0.0826, 0.8558], ["O", "8b", 0.2056, 0.3692, 0.4386]], "relaxed_in": "r²SCAN", "starting_structure": "a calculated one from the Alexandria database"}, "ground_state": {"method": "r²SCAN", "program": "dft", "energy_above_hull_meV_per_atom": 55, "magnetic_order": "none"}, "notes_on_the_results": {"notes": ["The numbers that follow are only as calculated, and are too unsure to count as results. A small error in the forces would change the coefficients e by more than a quarter, mostly through the vibration at 27 cm⁻¹. That vibration's kinetic energy is 55% O, 29% Sn and 16% Zn.", "Piezoelectric stress coefficients, with x along a and y in the plane of a and b: e₁₅ = 0.41, e₂₄ = −0.09, e₃₁ = −0.45, e₃₂ = −0.22 and e₃₃ = 0.36 C/m². Strain coefficients, for a free crystal, as calculated but too unsure to count: d₁₅ = 6.1, d₂₄ = −1.1, d₃₁ = −2.6, d₃₂ = −0.7 and d₃₃ = 2.4 pC/N.", "Elastic constants, with the atoms free and no field: C₁₁ = 271, C₁₂ = 126, C₁₃ = 138, C₂₂ = 285, C₂₃ = 127, C₃₃ = 331, C₄₄ = 80.4, C₅₅ = 67.4 and C₆₆ = 85.2 GPa.", "The longitudinal e is largest in size along c, at +0.36 C/m². Of that, −0.10 comes from the electrons with the atoms held, and +0.46 from the atoms' shifts, to which the vibration at 347 cm⁻¹ (82% O and 12% Zn, by kinetic energy) gives +0.28.", "A plate's most nearly longitudinal thickness vibration has a coupling k² of up to 0.3%, with the plate's normal along c. Along it, the stiffness against stretching is 331 GPa. A shear thickness vibration's k² is up to 0.5%, with the normal along (x, y, z) = (0.00, 0.56, 0.83). Its motion is along (x, y, z) = (0.00, 0.86, −0.50), with an e of 0.24 C/m² in size and a stiffness at zero field of 88.1 GPa.", "In a film that its substrate holds in the plane, the transverse coefficient e₃₁,f, which is the charge on its faces for a stretch in the plane, is up to 0.60 C/m² in size, with the film's normal along c. With that normal, e₃₁,f is −0.60 C/m² for a stretch along (x, y, z) = (1.00, 0.00, 0.00), against −0.36 for one across that. Of the −0.60, +0.09 comes from the electrons with the atoms held, and −0.69 from the atoms' shifts, to which the vibration at 347 cm⁻¹ (82% O and 12% Zn, by kinetic energy) gives −0.49. The harvesting figure e₃₁,f²/ε is up to 2.5 GPa, with the normal along c.", "The strain coefficients d are too unsure to count one by one, since together they would change by more than a quarter with C₁₁, C₂₂, … C₆₆ each 1 GPa stiffer and the vibrations stiffer by their likely error. Most of that change comes from the vibrations, the lowest of which is at 27 cm⁻¹. So stiffened, the largest shear coefficient would be 3.4 pC/N. The largest longitudinal d is less sensitive, and is 2.4 pC/N in size, with the field along c. A plate's largest voltage coefficient g is less sensitive, and is 16.7 mV m/N in size, with the field along c. The hydrostatic coefficient, which is the polarisation that an equal pressure on all sides gives, is less sensitive, and is 0.8 pC/N in size. For a field along the polar axis, in whichever sense gives the larger result, the least of the three principal strain coefficients is −2.4 pC/N.", "Those oversensitive figures came out as follows: the largest shear coefficient 6.1 pC/N."]}, "run_times": {"this_property": ["r²SCAN DFPT Γ-point phonons, permittivity and Born charges with their ground state (24 atoms, 75 k-points, further k-points of its own for the field's response): 19 min on 4 vCPUs (Intel Xeon Platinum 8124M).", "r²SCAN DFPT Γ-point phonons with their ground state (24 atoms, 224 k-points): 4.6 min on 16 vCPUs (Intel Xeon 6975P-C).", "r²SCAN single point with Berry-phase polarisation, 7 runs (24 atoms, 7×7×7 k-mesh): 83 s to 2.9 min each on 4 vCPUs (Intel Xeon), summing to 14 min.", "Together these used 3.5 vCPU-hours."]}}